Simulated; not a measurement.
{"formula": "Li2Ag3OsO6", "space_group": "C2/m", "property": "magnetic ground state among collinear orders", "method": {"name": "r²SCAN", "program": "dft", "known_error": "On insulators without a U in our tests, it told rightly whether a magnet has a net moment or is an antiferromagnet in 124 of 135, missed measured ordered moments by 0.4 μB on average, and gave an order to 9 of 22 that really have none. Its competing phases and elements may have used any of our builds. Put on one zero, their energies agreed within 0.13 meV per atom in nine of ten, but about one magnetic run in fifty ended in another state."}, "notes": ["The moments are spins alone, and a site's is that within a sphere whose radius is about 0.4 of its atom's shortest bond. That holds only a third to three quarters of a 4d or 5d ion's spin.", "The values with spin–orbit coupling rest on a further run, with no atom moved and the spins started along c. All the others leave it out.", "The ground state's two gaps alone don't show whether spin–orbit coupling has inverted the bands.", "The magnetic orders were compared without spin–orbit coupling, which is strong on Os, and can change which is lowest."], "caution": "Some of these results are doubtful; see the notes after them.", "structure": {"cell": {"a": 5.18, "b": 8.905, "c": 6.464, "beta": 105.74}, "sites": [["Li", "4g", 0, 0.1666, 0], ["Ag", "2c", 0, 0, 0.5], ["Ag", "4h", 0, 0.3351, 0.5], ["Os", "2b", 0, 0.5, 0], ["O", "4i", 0.1417, 0, 0.832], ["O", "8j", 0.0937, 0.3478, 0.8322]], "relaxed_in": "r²SCAN", "starting_structure": "a calculated one from the Alexandria database"}, "values": {"magnetic_order": "antiferromagnetic", "kind_of_order_is_decided_in_this_method": true, "net_moment_μB_per_formula_unit": 0.0, "site_moments_μB": {"Os": [0.34, -0.34]}, "with_spin_orbit": {"sizes_of_spin_moments_μB": {"Os": 0.31}}, "without_it_on_the_same_k_points": {"sizes_of_spin_moments_μB": {"Os": 0.34}}, "list_of_orders": [{"order": "the ground state's order (spins opposed in none of the Os–Os pairs at 5.15 Å and all at 6.46 Å)", "energy_meV_per_magnetic_atom": -31}, {"order": "spins opposed in all of the Os–Os pairs at 5.15 Å and all at 6.46 Å", "energy_meV_per_magnetic_atom": -29}, {"order": "spins opposed in half of the Os–Os pairs at 5.15 Å and all at 6.46 Å", "energy_meV_per_magnetic_atom": -23}, {"order": "parallel spins", "energy_meV_per_magnetic_atom": 0}]}, "ground_state": {"method": "r²SCAN", "program": "dft", "energy_above_hull_meV_per_atom": 0}, "notes_on_the_results": {"notes": ["By their coarse meshes of k-points, the list's energies can be several meV off.", "Spins are parallel out to 5.18 Å, and opposed in all of the Os–Os pairs at 6.46 Å and in all at 7.10 Å. The spins form alternating (001) layers, 6.2 Å apart.", "This is the lowest state found from ten collinear starts. The list's distances and energies, per Os, are from rougher runs with fewer k-points, on the structure relaxed from parallel spins. With the two compared states relaxed and with the full k-points, this state lies 32 meV per Os below parallel spins. The list leaves out further states, from +7.7 up.", "Without a U, the gap in r²SCAN of a compound with moments on an open d shell can be several times too narrow."]}}